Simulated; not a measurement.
{"step": "Mo(CO)2* → Mo(CO)* + CO*", "face": "β-Mo₂N(001)", "about": "Part of a network of reactions for the thermal atomic layer deposition of Mo2N on itself. The slab was cut from the crystal at rev-vdW-DF2's lattice (a = 4.244, c = 7.987 Å), and is 10.3 Å thick, with its lowest 67% of atoms held and Mo and N outermost. In rev-vdW-DF2 it had the lowest surface energy of 12 endings with the film's own formula, of 8 low-index faces that aren't polar, each in its smallest cell. In rev-vdW-DF2's tests of this slab with Cl, CO and an adatom, a finer k-mesh than the energies' moved an energy of adsorption by up to 0.03 eV (1.3%), a wider cell (where the site was the same) by 0.01 eV (0.4%), and more held layers by 0.01 eV (0.6%), where the percentages are of those energies' mean size. In rev-vdW-DF2 3.5% of the bulk crystal's phonon modes are imaginary, down to 125i cm⁻¹, so it may distort, though this slab didn't. By that functional's static energies this ending would take up more N wherever the film is stable, so a lone fragment here binds to a face that would probably be partly covered. Vibrations are taken on a rigid slab, so by the reduced mass the stretch of a bond to one of its N, other than H's, can be a quarter or more too low. The film is taken to be this form of the crystal, though it may grow in another, or be amorphous.", "method": "Plane-wave PAW DFT in our DFT code. rev-vdW-DF2 made the structures and vibrations, from starts that learned potentials proposed, and r²SCAN+rVV10, optB88-vdW and RPBE are single points on those structures. optB88-vdW is close kin to rev-vdW-DF2, so their agreement shows little, and RPBE has no dispersion, so it binds large fragments too weakly. A star marks what is adsorbed. Each fragment is alone in its cell on a clean face, where a film that grows is crowded and rough. Energies are electronic, with no zero-point energy unless they say so. The slab is Mo72N36, with its lowest 72 atoms held, in a cell of 1.08 nm² by 27.5 Å, with a dipole correction. Its k-mesh is 2×2 shifted for structures and 3×3 shifted for energies, which are extrapolated from a Gaussian smearing of 0.2 eV. Each energy had a search for lower electronic states. rev-vdW-DF2's also tested for a magnet, and the other methods have spin only where it found one. Wavenumbers are with the slab held still, so by the reduced mass the stretch of a bond to one of its atoms is too low, by up to about half where that atom is much the lighter. Reactants and products are each at their lowest found, and apart, from runs that aren't among those timed here. Atoms count as bonded within 1.22 times the sum of their covalent radii plus 0.1 Å, and hollows of different stacking aren't told apart.", "search": "The learned potential PET-MAD began 18 scans and 40 guesses with the bonds half made, and refined the lowest, which it also tried at 24 other places. Another learned potential climbed from 32 copies of the lowest tops. DFT tried 3 of the lowest paths, and a lower one may exist. Moves between sites and conformers are taken to be faster than the step. One calculator jumped between all these structures, which is the likely cause of any warning on its trajectory's energy.", "known_errors": ["Against 15 barriers of small molecules on Ru, Rh, Ir and NiAl, derived from measurements (three are those of functionals that match molecular beams, one of them RPBE), the mean absolute error was 0.41 eV (46% of the mean size) in rev-vdW-DF2, 0.50 (55%) in r²SCAN+rVV10, 0.35 (39%) in optB88-vdW and 0.16 (18%) in RPBE. On average rev-vdW-DF2 put the 7 from the gas 0.56 eV (77%) too low, the 5 splittings on the surface 0.29 eV (31%) too low and the 3 recombinations 0.28 eV (22%) too high. In rev-vdW-DF2, 29 differences between them of over 0.2 eV (0.87 on average) were 58% off, and 86% had the right sign. So rev-vdW-DF2 missed our pass mark (0.2 eV and 25%, with differences under 50% off and 85% right in sign). RPBE met it. Trends between faces are barely tested. No measured case had a halogen, a precursor or a large ligand, or was on Mo or a silicide.", "In all 26 whole reactions that were checked against tabulated enthalpies (of metal halides, carbonyls and RuO₄), all four methods put the way from the gaseous precursor to the film too far uphill, by a mean 1.6 to 1.9 eV a molecule (47% to 57% of the mean size). Their spread doesn't show this error, and how it's shared among the steps is unknown.", "A random 162 steps were searched again on PET-MAD alone, about three times as hard and from another seed. In rev-vdW-DF2 its top was over 0.1 eV lower (about 14% of a typical barrier) in 24, and that much higher in 11. Only 10 of the lower ones were converged saddles that lead to the products, and those were at most 0.5 eV lower.", "As a test of the program alone, VASP made r²SCAN+rVV10 single points on the same structures for 1099 steps of smaller fragments without spin. Its barriers differed from our DFT code's by a mean 0.004 eV (0.6% of their mean size), and by at most 0.03."], "outcome": "The top is a saddle that was converged on DFT's forces, with a negative curvature along its mode. DFT relaxations from its two sides gave the structures before and after it. Those could stop at 0.05 eV/Å, so either may be a shelf and no true minimum.", "top_above_the_reactants_eV": {"rev-vdW-DF2": 1.07, "r²SCAN+rVV10": 1.04, "optB88-vdW": 1.0, "RPBE": 1.19, "range": "0.19 eV, 18% of their mean size (0.07 eV without RPBE)"}, "reaction_energy_eV": {"rev-vdW-DF2": 0.9, "r²SCAN+rVV10": 0.93, "optB88-vdW": 0.82, "RPBE": 0.86, "range": "0.11 eV, 13% of their mean size (0.11 eV without RPBE)", "signs": "agree"}, "rates": {"about": "By transition-state theory, at kT/h over the highest in free energy of the top and the two sides, with no tunnelling, diffusion or count of equivalent paths. Where two fragments meet, a constant is per site, and is to be multiplied by both coverages. The adsorbate's atoms vibrate harmonically on a rigid slab, with imaginary modes and those under 50 cm⁻¹ raised to that, which understates the entropy of what is loosely bound.", "°C": [200, 300, 400], "forward": {"rev-vdW-DF2_zero_point_change_to_the_top_eV": 0.0, "rev-vdW-DF2_prefactor_over_the_top_at_300_°C_per_s": "9.9e+12", "log10_rate_constant_per_s": {"rev-vdW-DF2": [1.6, 3.6, 5.0], "r²SCAN+rVV10": [1.9, 3.8, 5.2], "optB88-vdW": [2.4, 4.3, 5.6], "RPBE": [0.3, 2.5, 4.1], "range": [2.1, 1.8, 1.5], "range_without_RPBE": [0.8, 0.7, 0.6]}}, "backward": {"rev-vdW-DF2_zero_point_change_to_the_top_eV": -0.01, "rev-vdW-DF2_prefactor_over_the_top_at_300_°C_per_s": "2.1e+12", "log10_rate_constant_per_s": {"rev-vdW-DF2": [10.7, 11.0, 11.2], "r²SCAN+rVV10": [11.3, 11.5, 11.6], "optB88-vdW": [10.6, 10.9, 11.1], "RPBE": [8.9, 9.5, 9.9], "range": [2.4, 2.0, 1.7], "range_without_RPBE": [0.7, 0.6, 0.5]}}}, "in_rev-vdW-DF2": {"apart": {"Mo(CO)2*": "Mo to 3 Mo and 1 N; C to 4 Mo; C to 2 Mo; O to 2 Mo", "Mo(CO)*": "Mo to 3 Mo and 1 N; C to 1 Mo; O to 1 Mo", "CO*": "C to 4 Mo; O to 1 Mo"}, "along_the_path": {"before": {"eV_against_the_top_on_the_structures_mesh": -0.37, "parting_Mo1–C2_Å": 2.17, "bonded": "Mo to 3 Mo and 1 N; C to 2 Mo (×2); O to 2 Mo; O to 1 Mo"}, "top": {"eV_against_the_top_on_the_structures_mesh": 0.0, "parting_Mo1–C2_Å": 3.0, "bonded": "Mo to 4 Mo and 1 N; C to 3 Mo; O to 2 Mo; C to 1 Mo; O to 1 Mo"}, "after": {"eV_against_the_top_on_the_structures_mesh": -0.11, "parting_Mo1–C2_Å": 3.7, "bonded": "Mo to 3 Mo and 1 N; C to 4 Mo; O to 1 Mo (×2); C to 1 Mo"}}, "at_the_top": {"bonds_to_the_slab_Å": {"Mo1–N(s)": [2.05], "Mo1–Mo(s)": [2.43, 2.72, 3.23, 3.41], "C2–Mo(s)": [2.07, 2.13, 2.58], "O3–Mo(s)": [2.21, 2.38], "C4–Mo(s)": [2.4], "O5–Mo(s)": [2.19]}, "own_bonds_Å": {"C2–O3": 1.32, "Mo1–C4": 1.92, "C4–O5": 1.24}, "bader_charge_e": -1.33, "bader_charges_e": {"Mo1": 0.68, "C2": -0.04, "O3": -1.11, "C4": 0.31, "O5": -1.17}, "work_function_eV": {"clean": 4.15, "with_it": 4.29}, "d_band_centre_of_the_bonded_atoms_when_clean_eV": -0.31, "largest_move_of_a_slab_atom_Å": 0.27, "wavenumbers_cm-1": "28 85 124 170 211 220 261 311 348 402 414 464 494 1130 1462", "structure_Å": "Mo1 0.00 0.00 1.61; C2 0.82 -2.80 0.90; O3 0.82 -4.03 1.36; C4 -1.84 0.53 1.73; O5 -3.06 0.77 1.82; Mo(s) -0.81 1.25 -0.30; Mo(s) 2.20 -1.80 -0.27; N(s) 0.83 -0.25 -0.25; Mo(s) -0.75 -1.87 -0.21; Mo(s) 2.28 1.31 -0.25; Mo(s) 2.21 -4.65 -0.24; Mo(s) -0.70 -4.71 -0.33; Mo(s) -3.71 1.13 -0.24"}}, "doubts": ["Some of these results are doubtful; see the notes after them."], "notes_on_the_results": {"doubts": ["Mo(CO)2* moves an atom of the slab by 1.56 Å, so it doesn't simply lie on the face as that was cut.", "On a rigid slab the saddle has no imaginary mode, so its lowest one is left out of the rates."]}, "run_times": ["a search for a fragment's poses with the learned potential PET-MAD (113 atoms): 1,977 s on 16 vCPUs (Intel Xeon).", "a search for a step's saddles with the learned potential PET-MAD (113 atoms): 2,934 s on 16 vCPUs (Intel Xeon).", "rev-vdW-DF2 search for a saddle and its ends in our DFT code, with the learned potential PET-MAD choosing the steps, 2 runs (113 atoms): 1,185 to 1,311 s each on 16 vCPUs (AMD EPYC, Intel Xeon).", "rev-vdW-DF2 relaxation of a slab in our DFT code (108 atoms): 56 s on 16 vCPUs (AMD EPYC).", "rev-vdW-DF2 single point on a slab in our DFT code, with a search for lower electronic states, 3 runs (108 to 113 atoms): 31 to 1,487 s each on 16 vCPUs (AMD EPYC, Intel Xeon).", "r²SCAN+rVV10 single point on a slab in our DFT code, with a search for lower electronic states, 2 runs (108 to 113 atoms): 227 to 585 s each on 16 vCPUs (AMD EPYC, Intel Xeon).", "optB88-vdW single point on a slab in our DFT code, with a search for lower electronic states, 2 runs (108 to 113 atoms): 95 to 250 s each on 16 vCPUs (Intel Xeon).", "RPBE single point on a slab in our DFT code, with a search for lower electronic states, 2 runs (108 to 113 atoms): 70 to 122 s each on 16 vCPUs (AMD EPYC, Intel Xeon).", "searches for saddles and their ends with a learned potential, and not DFT (113 atoms): 37 s on one shared H100.", "rev-vdW-DF2 force constants of an adsorbate by finite differences in our DFT code (113 atoms): 628 s on 16 vCPUs (AMD EPYC)."]}